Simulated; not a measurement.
{"material": "amorphous SiO₂/largely crystalline HfO₂ with an oxide layer of 50% Ce and 50% Yb, at 3.6×10¹⁴ cations/cm²", "family": "thinner and thicker dipole layers between amorphous silica and largely crystalline hafnia", "design": {"dopant": "Ce", "codopant": "Yb", "share": 50, "cations": 4}, "added_cations_1e14_per_cm2": {"Ce": 1.81, "Yb": 1.81}, "method": "Learned potentials made this structure. NEP89 quenched the two films, and PET-MAD relaxed them, and then, with every mass set to 25 u, melted the middle of the stack at 5000 K, held it at 3200 K for 4.5 ps, cooled it to 1400 K in 9 ps and then to 100 K, and relaxed it. r²SCAN in VASP at 420 eV (PAW, Γ point, dipole correction) then relaxed it for up to 12 steps, towards 0.12 eV/Å. Atoms tagged 0 stayed where the potentials put them, and those tagged 2 moved as one body. A threshold shift is the vacuum step of a blank, which is the same stack with a layer of HfO₂, less this stack's. The learned potential is poor for open 4f shells, so it melted Lu in place of Yb, and only the DFT relaxation tells the two apart. There Yb is trivalent, with its 4f electrons held in the core, so their levels are left out of the gap. Our DFT code has no PAW file of Eu, Gd or Yb with 4f in the core, so VASP calculated these cells. The undoped ones are our DFT code's. The blank's layer has as many cations as this one. What HSE06 adds to the blank is taken from a blank with eight. No cell was tested for whether bonds still join the silica to the hafnia.", "check_against_measurements": "At this dose the method failed its check. With La, Al and Y, mean shifts from the blank were 0.165 V off, where predicting no shift gives 0.166, though the three came out in the measured order. From the stack with no layer, which wasn't the check's zero, they were 0.05 V off. The measured values were interpolated or scaled from other doses, and the other elements and quantities are unchecked at this one. No measured shift was compared for Ce. No measured shift was compared for Yb.", "limits": "There is no silicon channel, gate metal or fixed charge, and the layer was put at the interface by hand. The potentials have no explicit long-range electrostatics. PET-MAD's energies favour large dipoles more than r²SCAN's do, so it probably exaggerates differences between layers. The slab's free faces can set its gap. The melt's height is fixed by an assumed volume for each oxide, which the added thickness mostly repeats.", "note": "This is one small glass. Its step scatters from glass to glass by 0.6 to 1.2 V, depending on the layer, so only the mean of many is a prediction. A state's shares are of its weight inside VASP's PAW spheres, and another division would give other shares.", "zero_of_the_shifts": "The blank only adds HfO₂ to HfO₂, which should shift nothing, yet its vacuum step lies 0.21 ± 0.05 V from that of the stack with no layer, for an unknown cause. So the zero of these shifts is unsure by about that much, and those from the blank were mostly more negative than the measured ones.", "threshold_shift_of_all_cells_V": {"mean": -0.228, "standard_error": 0.074, "cells": 122, "mean_from_the_stack_with_no_layer": -0.015}, "r2SCAN": {"vacuum_step_hafnia_less_silica_eV": -0.956, "slab_gap_eV": 0.915, "highest_filled_state_shares": {"O": 0.9, "Si": 0.0, "Hf": 0.1, "Yb": 0.0, "Ce": 0.0}, "lowest_empty_state_shares": {"O": 0.01, "Si": 0.0, "Hf": 0.0, "Yb": 0.0, "Ce": 0.99}, "threshold_shift_V": 0.034, "largest_force_left_eV_per_angstrom": 0.306, "dopants": {"Ce": {"effective_coordination_number": 4.85, "oxygen_bond_angstrom": 2.243, "share_of_its_oxygens_on_Si": 0.67, "share_of_its_oxygens_on_Hf": 0.67}, "Yb": {"effective_coordination_number": 4.75, "oxygen_bond_angstrom": 2.153, "share_of_its_oxygens_on_Si": 0.8, "share_of_its_oxygens_on_Hf": 0.4}}, "Si_O_Si_bridges": 36, "oxygens_on_one_Si": 24, "O_O_bonds": 0}, "structure_from_the_learned_potentials": {"cell_angstrom": [10.5, 10.5, 28.0], "elements": "O O Si Si Si O O O Si O O Si O O Si O Si O Si Si O O O O O Si O Si O O O O Si O Si Si O O Si O O O O Si O O O O O O Si O O Si O O O O O O Si O Si O Si Si O O O Si Si O O O O O O O Hf O O Hf O Hf O Hf Hf O Hf O Hf Hf O O Hf O O O Hf O O O O O O Hf O O Hf O O Hf O O Hf O Hf O Hf O Hf Hf Hf O Hf O Hf O O O Hf O O O O O O O O O Hf O O Hf O Yb O O O O Ce O Yb O Ce", "tags": "11100011100110011011101000011110000000100010011110101111001111101011100022111121112122111221121122212221122111211111211112212211121212112211111211111111111", "positions_angstrom": [[4.926, 10.303, 14.25], [9.216, 0.293, 10.844], [1.039, 6.73, 10.859], [5.177, 0.056, 6.806], [10.236, 8.836, 7.192], [8.065, 0.122, 8.505], [1.252, 6.735, 16.755], [0.485, 10.126, 13.05], [9.57, 3.232, 12.479], [1.141, 4.42, 7.585], [4.697, 5.555, 5.625], [2.028, 3.915, 11.613], [0.5, 3.811, 12.101], [2.021, 5.082, 5.22], [1.091, 3.98, 6.019], [1.585, 8.068, 11.485], [2.723, 9.612, 16.504], [6.965, 6.523, 6.769], [8.918, 9.817, 9.609], [4.736, 4.089, 9.237], [1.129, 6.448, 9.256], [5.476, 10.496, 8.369], [8.061, 6.531, 9.193], [4.266, 1.364, 6.407], [8.49, 2.088, 6.776], [3.159, 6.142, 5.751], [2.283, 10.496, 5.435], [5.068, 0.985, 9.588], [2.069, 5.543, 11.392], [2.227, 2.839, 10.376], [0.251, 7.413, 14.27], [9.384, 10.019, 6.396], [2.674, 8.983, 5.949], [4.204, 9.258, 6.526], [2.622, 1.268, 6.419], [8.585, 3.684, 6.432], [8.774, 4.814, 7.613], [2.877, 6.382, 7.338], [2.258, 1.308, 9.688], [6.706, 0.15, 6.2], [2.934, 7.616, 5.067], [1.292, 8.655, 6.78], [1.111, 0.665, 10.632], [8.154, 0.487, 6.927], [1.854, 2.555, 5.84], [8.211, 8.643, 10.449], [3.268, 4.756, 9.192], [2.497, 3.394, 16.948], [7.429, 6.57, 11.813], [9.471, 7.399, 6.999], [5.322, 5.057, 16.483], [7.084, 4.106, 5.841], [6.129, 1.093, 10.745], [10.49, 0.502, 11.784], [4.754, 2.491, 8.985], [1.366, 2.31, 14.311], [10.009, 3.853, 5.586], [5.543, 4.683, 7.989], [6.284, 6.95, 14.158], [9.915, 6.596, 11.193], [8.426, 7.061, 10.653], [5.329, 4.391, 10.724], [0.466, 6.314, 15.43], [2.164, 1.002, 7.979], [5.295, 1.264, 14.792], [2.068, 5.464, 8.401], [8.484, 3.408, 11.348], [3.597, 0.535, 10.135], [9.865, 1.657, 12.802], [8.352, 6.4, 7.631], [6.032, 5.204, 6.515], [10.206, 9.215, 8.772], [9.389, 3.277, 21.288], [1.883, 10.137, 20.67], [10.042, 1.675, 19.338], [6.326, 1.983, 13.731], [3.494, 7.735, 19.228], [3.449, 8.333, 15.855], [3.326, 8.538, 21.118], [3.939, 7.592, 13.342], [5.029, 1.696, 19.177], [5.171, 8.457, 14.905], [9.968, 8.621, 22.933], [5.872, 3.622, 19.935], [1.914, 1.542, 22.594], [3.095, 1.501, 20.932], [4.034, 2.096, 17.401], [5.032, 5.58, 20.093], [2.622, 3.699, 14.864], [4.143, 3.319, 21.084], [8.701, 1.358, 21.084], [0.471, 10.05, 18.92], [6.927, 9.071, 15.712], [6.825, 4.693, 21.829], [5.997, 0.067, 20.002], [0.448, 1.686, 16.942], [9.78, 6.971, 21.047], [7.227, 7.684, 22.86], [5.951, 6.557, 21.908], [0.088, 8.168, 19.097], [9.894, 10.112, 20.793], [1.519, 3.493, 20.795], [1.995, 8.589, 22.748], [6.871, 2.082, 20.756], [8.404, 3.294, 17.035], [0.64, 6.864, 22.508], [1.737, 6.753, 20.809], [3.803, 0.201, 16.942], [5.647, 7.211, 18.925], [9.415, 5.92, 15.852], [1.906, 4.968, 22.817], [0.263, 0.931, 14.89], [7.608, 4.549, 19.312], [6.9, 4.869, 15.968], [9.045, 1.491, 17.543], [1.677, 10.035, 15.331], [8.734, 5.181, 21.049], [1.248, 5.081, 14.781], [1.24, 3.413, 18.609], [4.354, 4.903, 15.183], [8.528, 5.251, 17.606], [3.038, 5.114, 21.109], [0.526, 3.326, 22.489], [1.936, 9.216, 17.852], [8.396, 8.48, 21.454], [9.91, 1.36, 22.776], [7.725, 9.089, 17.425], [10.218, 4.881, 18.616], [5.177, 3.916, 17.702], [7.394, 10.274, 21.452], [1.664, 7.02, 18.634], [9.93, 5.151, 22.829], [7.697, 0.393, 18.739], [5.411, 8.329, 20.671], [7.389, 6.952, 20.401], [5.133, 6.532, 17.09], [3.956, 6.704, 22.17], [4.322, 10.461, 21.356], [9.588, 9.94, 17.331], [5.939, 9.187, 18.424], [7.528, 2.942, 15.161], [2.483, 1.785, 18.996], [2.397, 5.055, 19.056], [0.702, 10.21, 22.382], [7.647, 7.134, 17.872], [6.538, 2.87, 11.711], [3.174, 3.817, 12.787], [3.984, 2.142, 15.172], [6.467, 4.516, 13.312], [8.958, 3.82, 13.9], [8.121, 6.062, 13.811], [8.797, 1.357, 15.398], [1.856, 8.514, 13.502], [6.13, 1.649, 16.186], [4.828, 5.735, 12.791]]}, "structure_after_r2SCAN": {"cell_angstrom": [10.5, 10.5, 28.0], "elements": "O O Si Si Si O O O Si O O Si O O Si O Si O Si Si O O O O O Si O Si O O O O Si O Si Si O O Si O O O O Si O O O O O O Si O O Si O O O O O O Si O Si O Si Si O O O Si Si O O O O O O O Hf O O Hf O Hf O Hf Hf O Hf O Hf Hf O O Hf O O O Hf O O O O O O Hf O O Hf O O Hf O O Hf O Hf O Hf O Hf Hf Hf O Hf O Hf O O O Hf O O O O O O O O O Hf O O Hf O Yb O O O O Ce O Yb O Ce", "tags": "11100011100110011011101000011110000000100010011110101111001111101011100022111121112122111221121122212221122111211111211112212211121212112211111211111111111", "positions_angstrom": [[5.03, 10.153, 14.143], [9.233, 0.201, 10.87], [1.005, 6.682, 10.851], [5.177, 0.056, 6.806], [10.236, 8.836, 7.192], [8.065, 0.122, 8.505], [1.282, 6.558, 16.676], [0.531, 9.963, 13.021], [9.631, 3.082, 12.459], [1.141, 4.42, 7.585], [4.697, 5.555, 5.625], [2.048, 3.858, 11.579], [0.545, 3.699, 12.112], [2.021, 5.082, 5.22], [1.091, 3.98, 6.019], [1.581, 8.024, 11.435], [2.824, 9.402, 16.436], [6.965, 6.523, 6.769], [8.902, 9.791, 9.599], [4.739, 4.075, 9.228], [1.099, 6.42, 9.25], [5.476, 10.496, 8.369], [8.049, 6.483, 9.193], [4.266, 1.364, 6.407], [8.49, 2.088, 6.776], [3.159, 6.142, 5.751], [2.283, 10.496, 5.435], [5.068, 0.951, 9.601], [2.017, 5.49, 11.394], [2.23, 2.801, 10.329], [0.344, 7.185, 14.168], [9.384, 10.019, 6.396], [2.674, 8.983, 5.949], [4.204, 9.258, 6.526], [2.622, 1.268, 6.419], [8.585, 3.684, 6.432], [8.774, 4.814, 7.613], [2.877, 6.382, 7.338], [2.258, 1.267, 9.672], [6.706, 0.15, 6.2], [2.934, 7.616, 5.067], [1.292, 8.655, 6.78], [1.126, 0.607, 10.619], [8.154, 0.487, 6.927], [1.854, 2.555, 5.84], [8.162, 8.605, 10.396], [3.268, 4.75, 9.203], [2.556, 3.173, 16.855], [7.384, 6.539, 11.796], [9.471, 7.399, 6.999], [5.4, 4.832, 16.396], [7.084, 4.106, 5.841], [6.139, 1.009, 10.752], [10.536, 0.37, 11.777], [4.779, 2.472, 9.014], [1.528, 2.06, 14.233], [10.009, 3.853, 5.586], [5.543, 4.683, 7.989], [6.331, 6.753, 14.173], [9.877, 6.566, 11.203], [8.394, 7.034, 10.642], [5.362, 4.372, 10.705], [0.522, 6.097, 15.35], [2.164, 1.002, 7.979], [5.407, 1.104, 14.71], [2.068, 5.464, 8.401], [8.561, 3.281, 11.315], [3.597, 0.497, 10.128], [9.937, 1.524, 12.809], [8.352, 6.4, 7.631], [6.032, 5.204, 6.515], [10.206, 9.215, 8.772], [9.476, 3.039, 21.172], [1.97, 9.899, 20.553], [10.143, 1.444, 19.24], [6.427, 1.867, 13.663], [3.584, 7.501, 19.128], [3.573, 8.131, 15.786], [3.413, 8.3, 21.002], [4.033, 7.493, 13.248], [5.101, 1.456, 19.089], [5.264, 8.322, 14.814], [10.055, 8.383, 22.816], [5.958, 3.387, 19.855], [2.001, 1.304, 22.478], [3.182, 1.263, 20.815], [4.093, 1.888, 17.337], [5.123, 5.35, 19.997], [2.711, 3.492, 14.802], [4.23, 3.081, 20.968], [8.787, 1.12, 20.967], [0.566, 9.818, 18.832], [7.021, 8.873, 15.635], [6.911, 4.455, 21.712], [6.084, -0.161, 19.905], [0.547, 1.44, 16.865], [9.867, 6.733, 20.931], [7.313, 7.446, 22.743], [6.038, 6.319, 21.791], [0.195, 7.944, 19.002], [9.981, 9.874, 20.677], [1.606, 3.255, 20.678], [2.082, 8.351, 22.632], [6.968, 1.847, 20.633], [8.543, 3.072, 16.969], [0.727, 6.626, 22.392], [1.824, 6.515, 20.693], [3.909, 0.009, 16.819], [5.757, 6.982, 18.838], [9.457, 5.715, 15.749], [1.993, 4.73, 22.701], [0.374, 0.741, 14.851], [7.658, 4.335, 19.188], [6.981, 4.62, 15.892], [9.141, 1.249, 17.473], [1.757, 9.806, 15.268], [8.82, 4.943, 20.933], [1.305, 4.84, 14.752], [1.314, 3.193, 18.525], [4.43, 4.716, 15.087], [8.61, 5.024, 17.528], [3.124, 4.876, 20.992], [0.613, 3.088, 22.372], [2.053, 9.024, 17.79], [8.483, 8.242, 21.338], [9.997, 1.122, 22.66], [7.827, 8.861, 17.342], [10.279, 4.652, 18.549], [5.232, 3.678, 17.596], [7.48, 10.036, 21.336], [1.764, 6.791, 18.55], [10.017, 4.913, 22.713], [7.806, 0.168, 18.658], [5.497, 8.091, 20.554], [7.476, 6.718, 20.297], [5.225, 6.292, 17.03], [4.043, 6.466, 22.053], [4.408, 10.224, 21.24], [9.678, 9.718, 17.247], [6.062, 8.953, 18.338], [7.651, 2.707, 15.146], [2.573, 1.579, 18.888], [2.473, 4.824, 18.948], [0.789, 9.972, 22.266], [7.755, 6.912, 17.772], [6.582, 2.793, 11.652], [3.231, 3.75, 12.715], [4.107, 1.986, 15.103], [6.547, 4.424, 13.189], [9.001, 3.663, 13.87], [8.173, 5.888, 13.734], [8.909, 1.146, 15.338], [1.938, 8.373, 13.455], [6.258, 1.431, 16.105], [4.874, 5.617, 12.74]]}, "run_times": ["melt and quench of 2 cells with the learned potential PET-MAD, 64 runs (155 atoms): 1,972 to 4,486 s each on 4 vCPUs (AMD EPYC, Intel Xeon).", "r²SCAN relaxation in VASP, 128 runs (155 atoms): 1,279 to 12,850 s each on 16 vCPUs (AMD EPYC, Intel Xeon).", "HSE06 single point in VASP, 4 runs (155 atoms): 1,274 to 2,523 s each on 16 vCPUs (AMD EPYC, Intel Xeon)."]}